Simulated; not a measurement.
{"formula": "In2Te3", "space_group": "Imm2", "property": "relaxed structure and ground state", "method": {"name": "vdW-DF2", "program": "VASP 6.6.1", "in_general": "The crystal is relaxed with density functional theory in VASP, a plane-wave PAW code, using vdW-DF2, a nonlocal van der Waals functional, with spin. DFT starts from a learned potential's guess (PET-MAD or PET-OMat) where that lies near the starting structure, and from the starting structure too where the guess goes far. A few collinear magnetic orders are tried wherever a moment survives, and the relaxation keeps the starting symmetry unless such an order lowers it. All this is at 0 K, for perfectly ordered crystals, without zero-point energy, spin–orbit coupling or a Hubbard U. VASP gives the energies, forces and stresses, and our own optimiser moves the atoms and the cell, with the stress corrected for the finite cutoff.", "caveats": ["The real crystal is zinc blende with a third of its In sites empty, at random or in a large superstructure. This is a small ordered model of it, in Imm2."]}, "structure": {"cell": {"a": 4.597, "b": 13.78, "c": 6.522}, "sites": [["In", "4d", 0, 0.1601, 0], ["Te", "2a", 0, 0, 0.2767], ["Te", "4d", 0, 0.3502, 0.2093]], "relaxed_in": "vdW-DF2", "starting_structure": "a calculated one from the Materials Project", "before_relaxation": {"space_group": "Imm2", "cell": {"a": 4.474, "b": 13.414, "c": 6.449}, "sites": [["In", "4d", 0, 0.1613, 0], ["Te", "2a", 0, 0, 0.2669], ["Te", "4d", 0, 0.3476, 0.2166]]}}, "values": {"volume_Å3_per_atom": 41.31, "density_g_per_cm3": 4.92, "formation_energy_eV_per_atom": -0.322, "band_gap_eV": 0.0, "magnetic_order": "none"}, "notes_on_the_results": {"notes": ["Relaxed In₂Te₃: space group Imm2, 5 atoms in the primitive cell, 41.31 Å³ per atom, 4.92 g/cm³", "Neighbours: In has 4 Te (1 at 2.85, 1 at 2.95 and 2 at 2.98 Å) [InTe₄ tetrahedron, angles 101 to 113°]. Te1 has 2 In at 2.85 Å (101° apart). Te2 has 3 In (1 at 2.95 and 2 at 2.98 Å).", "Formation energy: −0.322 eV per atom, from tetragonal In (space group I4/mmm) and trigonal Te (space group P3_121).", "Magnetism: no moments survive from a start with parallel spins.", "Band gap (vdW-DF2): none, as the valence and conduction bands overlap, by at least 0.05 eV. The density of states at the Fermi level, averaged over about 0.1 eV, is 0.03 per eV per atom."]}, "run_times": {"this_calculation": ["The learned potential PET-MAD, first guess at the structure, which DFT may not use (5 atoms): 16 s on 4 vCPUs (AMD EPYC).", "VASP, vdW-DF2 single point (5 atoms, 24 k-points, spin-polarised, light settings): 36 s on 16 vCPUs (Intel Xeon).", "The learned potential PET-OMat, finite-difference Hessian to precondition DFT's relaxation, 2 runs (5 atoms): 12 to 13 s each on 4 vCPUs (AMD EPYC).", "VASP, vdW-DF2 relaxation, 2 runs (5 atoms): 2.7 min (240 k-points, 3 steps) and 2.8 min (120 k-points, 4 steps) on 16 vCPUs (AMD EPYC).", "VASP, vdW-DF2 single point with band energies (5 atoms, 240 k-points, bands at 432 k-points): 3.0 min on 16 vCPUs (AMD EPYC).", "Together these used 2.5 vCPU-hours."]}}